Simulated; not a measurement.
{"film": "amorphous In–Sn–Zn oxide (In:Sn:Zn = 1:1:1)", "defect": "an oxygen vacancy", "series": "Oxygen vacancies in amorphous In–Sn–Zn oxide (In:Sn:Zn = 1:1:1), from site to site", "method": "Plane-wave PAW DFT in our DFT code, at the one k-point (¼, ¼, ¼) and at the film's own fixed lattice. r²SCAN found the structures, with the middle of a smooth cutoff at 330 eV in the searches and then at 540 eV. HSE06, DD-PBE0 and HISS are single points at those structures, at 510 eV. DD-PBE0 has 1/ε∞ = 0.256 of exact exchange, by the film's calculated ε∞, and HISS is a double range-separated hybrid. An even number of electrons was relaxed without spin, and then tested for a lower magnetic state in r²SCAN, but in the hybrids only at saddles with a narrow gap. \"HSE06, relaxed\" is no single point, but has each structure converged again in HSE06. At each charge DFT relaxed starting structures about the site, and for a full shell that stayed there a learned potential proposed more. The lowest form at the site was taken, which needn't be the lowest in the cell. Where hops were searched, it then settled, step by step, into any lower minimum that it reaches with its electrons kept, either over less than 0.2 eV or, if that minimum is no hop away, by a way no higher than its lowest hop. Values are for the settled form unless they say otherwise. A vacancy lies at that O site of the perfect film which is left over when all O are matched to those by the least movement, so it can move while trapped electrons stay on some of the same metals. An ionised one often settles at another site, and its main level then includes that move. Annealing, which wasn't done, would let an ionised one find lower sites and the glass close up further about it, and so raise its levels. Where no other start held two electrons, some moved metals or an O by 1 to 3 Å to make room for them, and how fast such a form arises is unknown. A formation energy has the Fermi level at the conduction edge, counts O from ½O₂ and H from ½H₂ at rest, and has Kumagai and Oba's correction for a charge's images. A level (q/q′) is the Fermi level at which those charges tie. Levels are counted from the same method's conduction edge in the perfect cell, with its atoms at rest, so a negative one is in the gap and a positive one in the band. That edge is at Γ, from a 2×2×2 mesh. Electrons that spread over more than a quarter of the atoms are the band's, and give no value. Atoms' shares and charges, lengths and harmonic wavenumbers are r²SCAN's. A free energy adds the ideal gas and three modes for each atom that comes or goes, and no other change in the film's vibrations or edges. To see whether the glass itself had relaxed, each full shell's form was undone, with any missing O put back in the best of up to 25 holes. A form one hop away wasn't, and may include such a gain. It's the end of one of the lowest few hops, and others may end lower. A metal counts as bonded to O and to H within 2.65 and 2.45 Å for In, 2.6 and 2.35 Å for Sn and 2.5 and 2.25 Å for Zn. A bond to O is broken or made if it passes that by 0.15 Å on both sides. Coordinates are in Å from the O, the vacant site, the H or the middle of two H.", "film's_making": "The film is modelled by 6 cubic and periodic cells of 150 atoms, with no surface and no hydrogen of their own. They're fully oxidised (In at +3, Sn at +4, Zn at +2), so no cation dopes them, and they have no carriers. A learned potential cooled each from a melt, at 30 K/ps from 1,900 to 700 K, at no pressure. Its cations began mixed at random, and cells so small can't show whether they would separate. 1 more of this film's cells was dropped for beginning to crystallise. r²SCAN relaxed the cells to zero pressure, though a cube keeps a shear stress, mostly of 1 to 2 GPa, and aged them: it put a vacancy (neutral, and +2) or a proton at each O, or a hydride beside each metal atom, relaxed, undid that and relaxed again, and kept forms that were over 0.04 eV lower with no O–O or metal–metal bond. A wider search can still find lower ones. A sputtered or ALD film isn't made so, and its structure may differ.", "known_errors": "A random sample of defects was repeated, across some tens of amorphous oxides of In or Sn with various other cations. At the same structures, 34 r²SCAN levels differed in VASP by 0.03 eV, and 70 formation energies by 0.05 (root mean squares; 2 and 4% of the gap). From each method's conduction edge, 136 levels lay on average 0.53 eV higher in r²SCAN than in the RPA with G₀W₀'s edge, and 0.38 higher in HSE06 (20 and 14% of G₀W₀'s gap). DD-PBE0's and HISS's differed from the RPA's by 2 and 4% of it (root mean squares), though their gaps are 19 and 23% wider. None of those was a one-electron level, or that of a hydroxyl's own search. The following tests are of the same methods in amorphous In–Ga–Zn oxides, and not in this film. At 34 sites r²SCAN's search was repeated with twice the effort and another seed. Of their 60 forms, 49 kept their energy within 0.05 eV. Seven came out lower, by up to 0.4 eV (about 30% of r²SCAN's gap), and four higher, by up to 0.75. Forms in five compositions were relaxed again in cells eight times as large, in r²SCAN at the lower cutoff and with no new search. Some bare vacancies then gave their electrons to the band, and fell by 0.4 to 1.5 eV (30% of r²SCAN's gap or more), so the small cell can hold forms that a film wouldn't. They were all three neutral ones whose filled level lay within 0.3 eV of the conduction edge, three of 13 from there to 0.7, and seven of nine at +1 within 0.6, but none of 13 deeper forms. With electrons kept at the defect, 39 levels moved by 0.05 eV (root mean square; 4% of that gap), and 81 formation energies by 0.06, but 20 others, in which more than five atoms move over 0.5 Å, by 0.18 (15%). Where the ionised vacancy barely stays at its site, how far it settles depends on the search. ", "lab_check": "Nothing that this method gives for defects in this film has been checked against measurements. Against six measured amorphous oxides with Sn or Mg, HSE06's gaps were on average 31% too narrow, and HISS's and DD-PBE0's 12 and 15% off (root mean squares). What follows is of the same method in oxides of In, Ga and Zn alone. We found no measured thermodynamic level or formation energy of this defect in an amorphous film, so those and their trends with composition are unchecked. In crystalline ZnO, each method makes the vacancy deep, with no stable +1 charge, as is observed. Its filled level's depth there was 32% (1.0 eV) less than its absorption peak's energy in HSE06, which misses our bar of 0.8 eV, and 9 to 11% less in DD-PBE0 and HISS. With no bar set, 53 neutral vacancies' filled levels in amorphous InGaZnO₄ were compared with the mean optical depths of states in two sorts of transistor, which were put down to vacancies only by comparison with DFT. On average HSE06's were 17 and 31% too shallow, DD-PBE0's 36 and 13% too deep, and HISS's within 15%. HSE06's gap of amorphous InGaZnO₄ is 21% under measured ones, and DD-PBE0's and HISS's are 8 to 9% over.", "cell": {"atoms": "In20 Sn20 Zn20 O90", "side_Å": 12.39, "film's_density_g/cm³": 6.49}, "site": "cell 6, site 113 (In3Sn), an O that was chosen at random, apart from its cell's others", "that_O_in_the_perfect_film": {"its_metals_(and_how_many_O_each_has)": "Sn at 2.04 Å (6 O), In at 2.16 Å (6 O), In at 2.29 Å (6 O), In at 2.35 Å (6 O)", "Bader_charge_e": -1.31, "electron's_potential_energy_over_the_mean_at_O_eV": 0.01, "atoms_within_3.5_Å_xyz": "O 0.00 0.00 0.00; Sn -0.20 0.13 -2.03; In -1.12 -0.28 1.83; In 1.39 -1.79 0.32; In 1.53 1.62 0.74; O 1.28 -1.30 -2.04; O 0.96 1.78 -1.85; O 2.72 -0.17 0.30; O 0.42 1.02 2.55; O 0.49 -1.64 2.32; O -2.00 -0.82 -2.02; O -2.78 0.72 0.87; O -0.29 2.99 0.32; O -2.17 -1.98 0.96; Zn -2.15 2.31 0.11; O -1.65 1.97 -1.87; Sn -3.23 -0.98 -0.44; O 0.21 -3.40 -0.51"}, "cell's_gap_eV": {"r²SCAN": 0.93, "HSE06": 1.97, "DD-PBE0": 2.72, "HISS": 2.87, "HSE06, relaxed": 2.05}, "calculated_static_permittivity_in_the_correction": 15.0, "charges": [{"charge": "+2", "starting_structures": "29, of which 3 went to another place or bonding", "has_settled_at_another_O_site": {"its_metals_(and_how_many_O_each_has)": "Zn at 1.87 Å (4 O), In at 2.17 Å (6 O), Sn at 2.20 Å (6 O), In at 2.21 Å (6 O)", "Bader_charge_e": -1.3, "electron's_potential_energy_over_the_mean_at_O_eV": -0.36}, "from_the_chosen_site_Å": 3.0, "film's_change": {"furthest_move": "O by 2.49 Å", "move_over_0.5_Å": "10 O, 5 Zn and 4 In", "bonds_broken": "7 In–O, 1 Sn–O and 8 Zn–O", "bonds_made": "8 In–O, 3 Sn–O and 6 Zn–O"}, "atoms_within_3.5_Å_xyz": "O -0.86 0.21 -1.26; Zn 0.89 1.03 -0.88; O -0.32 -0.80 1.74; In -2.21 0.10 0.44; In 1.70 -1.36 0.89; O 2.25 -0.42 -0.94; Sn -0.78 -1.84 -1.61; O 0.39 -2.60 -0.15; O -2.23 -2.06 0.00; O -2.35 2.03 1.04; Sn -0.95 -2.79 1.53; O 2.40 2.26 -0.59; O 1.09 1.31 -2.91; O 0.57 -1.54 -3.09; O -0.95 2.99 -1.55", "formation_energy_eV": {"r²SCAN": 2.09, "HSE06": 2.27, "DD-PBE0": 2.94, "HISS": 3.34, "HSE06, relaxed": 2.41}, "of_which_the_images'_correction_in_r²SCAN_eV": 0.19, "formation_energy_at_the_chosen_site,_before_it_settles_eV": {"r²SCAN": 3.11, "HSE06": 3.24, "DD-PBE0": 3.92, "HISS": 4.34, "HSE06, relaxed": 3.33}}, {"charge": "+1", "starting_structures": "4, of which 4 gave electrons to the conduction band", "no_form": "r²SCAN found none here, and the hybrids weren't tried."}, {"charge": "0", "starting_structures": "41, of which 4 gave electrons to the conduction band", "trapped_electrons": {"of_the_highest_filled_level": "Sn with 5 O has 24% (and gains 0.81 e), In with 5 O has 6% (and gains 0.17 e)", "closest_of_those_metals": "Sn–In at 3.75 Å, against 3.99 in the perfect film"}, "film's_change": {"furthest_move": "In by 0.49 Å", "bonds_broken": "1 Zn–O", "bonds_made": "1 In–O, 1 Sn–O and 1 Zn–O"}, "atoms_within_3.5_Å_xyz": "Sn -0.23 0.05 -1.84; In -1.13 -0.28 1.78; In 1.52 -1.83 0.32; O 2.47 0.04 0.52; O 0.93 1.77 -1.81; O 1.37 -1.35 -1.91; O 0.36 1.02 2.50; In 1.63 2.00 1.03; O 0.51 -1.62 2.26; O -0.31 2.97 0.35; O -2.81 0.73 0.87; O -2.18 -1.95 0.93; O -2.12 -0.90 -2.05; O -1.71 2.00 -1.84; Zn -2.21 2.34 0.11; O 0.26 -3.44 -0.47; Sn -3.31 -1.00 -0.46", "trapped_electrons'_Kohn–Sham_level_eV": {"r²SCAN": -0.19, "HSE06": -0.59, "DD-PBE0": -1.26, "HISS": -0.96, "HSE06, relaxed": -0.79}, "formation_energy_eV": {"r²SCAN": 3.87, "HSE06": 3.77, "DD-PBE0": 3.83, "HISS": 4.5, "HSE06, relaxed": 3.77}}], "level_(+2/0)_from_the_conduction_edge_eV": {"r²SCAN": 0.89, "HSE06": 0.75, "DD-PBE0": 0.44, "HISS": 0.58, "HSE06, relaxed": 0.68}, "stable_charge_at_the_conduction_edge,_before_any_hop": {"r²SCAN": "+2", "HSE06": "+2", "DD-PBE0": "+2", "HISS": "+2", "HSE06, relaxed": "+2"}, "those_methods_agree_on_it": true, "levels_with_every_charge_at_the_chosen_site_eV": {"(+2/0)": {"r²SCAN": 0.38, "HSE06": 0.27, "DD-PBE0": -0.05, "HISS": 0.08, "HSE06, relaxed": 0.22}}, "repeats": [{"method": "Exact exchange with RPA correlation in our DFT code, on r²SCAN's orbitals, with a screening cutoff of 200 eV and at the same k-point and structures. The program warns of so coarse a mesh, but in one InGaZnO₄ cell a 2×2×2 one moved a level and two barriers by under 0.01 eV (about 1% of a barrier). The gap and the edge are G₀W₀'s, on r²SCAN, with a 2×2×2 mesh and a screening cutoff of 100 eV, and the images' correction is r²SCAN's.", "cell's_gap_eV": 2.36, "level_(+2/0)_from_the_conduction_edge_eV": 0.38}], "notes": ["At charge +2, the film doesn't go back once the defect is undone, but in r²SCAN stays 0.47 eV over where it began.", "At charge 0, in r²SCAN, the highest filled level lies over the conduction edge or within 0.3 eV of it, so in a larger cell the band may take its electrons.", "At charge 0, r²SCAN's search found a way under 0.2 eV high on which it gives electrons to the conduction band."], "note_on_the_runs": "A run of rough relaxations has up to four, with the time of all and the steps of the longest.", "run_times": ["rough r²SCAN relaxations of a search, in our DFT code, 33 runs (149 to 150 atoms): 78 to 2,584 s each on 4 vCPUs (AMD EPYC, Intel Xeon).", "relaxations with a learned potential, and not DFT, 2 runs (149 atoms): 6 to 9 s each on one shared H100.", "r²SCAN relaxation and single point, in our DFT code, 5 runs (149 to 150 atoms): 203 to 569 s each on 8 vCPUs (AMD EPYC, Intel Xeon).", "single points in HSE06, DD-PBE0, HISS, with the search for lower states, in our DFT code, 4 runs (149 to 150 atoms): 40 to 50 s each on one H100.", "HSE06 relaxation and single point, in our DFT code, 4 runs (149 to 150 atoms): 24 to 32 s each on one H100.", "the molecule O₂ in each method, in our DFT code (2 atoms): 66 s on one H200.", "r²SCAN force constants by finite differences, in our DFT code (150 atoms): 383 s on 8 vCPUs (Intel Xeon).", "single point with r²SCAN, then GW, in our DFT code (150 atoms): 43 s on one H100.", "single point with r²SCAN, then the RPA, in our DFT code, 2 runs (149 atoms): 73 to 84 s each on one H100.", "single points in r²SCAN, HSE06, DD-PBE0, HISS, with the search for lower states, in our DFT code (150 atoms): 102 s on one H100.", "single points in HSE06, with the search for lower states, in our DFT code (150 atoms): 49 s on one H100."]}